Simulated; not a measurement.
{"formula": "C6H6CaCl2N2O", "space_group": "Pc", "property": "Raman spectrum", "method": {"name": "harmonic modes at Γ, from force constants by displacements in r²SCAN+rVV10, and Born charges and Raman tensors by perturbation theory in r²SCAN, with Placzek's formula for a powder's areas at 532 nm and 300 K, off resonance", "program": "The DFT code, with our own scripts for the modes, their symmetries and their areas", "known_error": "In our tests on 40 insulators, half of 110 measured Raman lines were met within 1.4%, and nine in ten within 7%; the line of largest area was the one that is measured strongest in 8 of 10 crystals (whose spectra we took from memory), and no efficiency was set against a measured one."}, "notes": ["Strongest means of largest area. Widths aren't calculated, and a narrow line may stand taller.", "Only a few kinds of bond are examined in naming a mode's motion, so it may also stretch others.", "Stability away from Γ wasn't calculated.", "The remaining notes are on the crystal's structure and ground state.", "The gap in r²SCAN+rVV10 is typically 20 to 30% too narrow, by our tests."], "caution": "Some of these results are doubtful; see the notes after them.", "values": {"lines_allowed_by_symmetry": 105, "strongest_line_cm-1": 73, "strongest_line_percent_of_area": 13, "strongest_line_efficiency_1e-9_per_cm_per_sr": 110, "total_efficiency_1e-9_per_cm_per_sr": 800, "lines": [{"frequency_cm-1": 28, "symmetry": "A″", "area_percent_of_strongest": null, "kinetic_energy_and_motion": "Cl 43%, Ca 26%"}, {"frequency_cm-1": 40, "symmetry": "A′", "area_percent_of_strongest": null, "kinetic_energy_and_motion": "Cl 42%, Ca 18%, C 17%"}, {"frequency_cm-1": 50, "symmetry": "A″", "area_percent_of_strongest": 1, "kinetic_energy_and_motion": "C 48%, N 23%, Cl 16%; shifts C₆H₆ON₂ groups"}, {"frequency_cm-1": 69, "symmetry": "A′", "area_percent_of_strongest": 3, "kinetic_energy_and_motion": "Cl 36%, C 32%"}, {"frequency_cm-1": 72, "symmetry": "A″", "area_percent_of_strongest": "<1", "kinetic_energy_and_motion": "Cl 60%, Ca 19%"}, {"frequency_cm-1": 73, "symmetry": "A″", "area_percent_of_strongest": 100, "kinetic_energy_and_motion": "C 55%; turns C₆H₆ON₂ groups"}, {"frequency_cm-1": 80, "symmetry": "A′", "area_percent_of_strongest": 19, "kinetic_energy_and_motion": "C 33%, O 26%, Cl 19%"}, {"frequency_cm-1": 85, "symmetry": "A″", "area_percent_of_strongest": 21, "kinetic_energy_and_motion": "Cl 34%, C 32%"}, {"frequency_cm-1": 89, "symmetry": "A′", "area_percent_of_strongest": 6, "kinetic_energy_and_motion": "Cl 43%, C 36%"}, {"frequency_cm-1": 96, "symmetry": "A″", "area_percent_of_strongest": 50, "kinetic_energy_and_motion": "N 36%, C 25%; turns C₆H₆ON₂ groups"}, {"frequency_cm-1": 100, "symmetry": "A′", "area_percent_of_strongest": 73, "kinetic_energy_and_motion": "N 49%, C 28%; turns C₆H₆ON₂ groups"}, {"frequency_cm-1": 106, "symmetry": "A′", "area_percent_of_strongest": 5, "kinetic_energy_and_motion": "C 41%, N 27%"}, {"frequency_cm-1": 117, "symmetry": "A″", "area_percent_of_strongest": 14, "kinetic_energy_and_motion": "Cl 43%, C 30%"}, {"frequency_cm-1": 120, "symmetry": "A″", "area_percent_of_strongest": 6, "kinetic_energy_and_motion": "O 28%, N 28%, C 26%; bends C₆H₆ON₂ groups"}, {"frequency_cm-1": 128, "symmetry": "A′", "area_percent_of_strongest": 5, "kinetic_energy_and_motion": "Cl 64%"}, {"frequency_cm-1": 129, "symmetry": "A′", "area_percent_of_strongest": 8, "kinetic_energy_and_motion": "C 36%, N 25%, O 23%"}, {"frequency_cm-1": 131, "symmetry": "A″", "area_percent_of_strongest": 5, "kinetic_energy_and_motion": "Cl 33%, O 22%, C 21%"}, {"frequency_cm-1": 137, "symmetry": "A″", "area_percent_of_strongest": 4, "kinetic_energy_and_motion": "Cl 39%, C 31%"}, {"frequency_cm-1": 138, "symmetry": "A′", "area_percent_of_strongest": 11, "kinetic_energy_and_motion": "Cl 42%, C 18%, O 17%"}, {"frequency_cm-1": 160, "symmetry": "A′", "area_percent_of_strongest": "<1", "kinetic_energy_and_motion": "Cl 90%"}, {"frequency_cm-1": 160, "symmetry": "A″", "area_percent_of_strongest": "<1", "kinetic_energy_and_motion": "Cl 90%"}, {"frequency_cm-1": 184, "symmetry": "A′", "area_percent_of_strongest": 25, "kinetic_energy_and_motion": "C 58%; bends C₆H₆ON₂ groups"}, {"frequency_cm-1": 191, "symmetry": "A″", "area_percent_of_strongest": 5, "kinetic_energy_and_motion": "C 53%; bends C₆H₆ON₂ groups"}, {"frequency_cm-1": 202, "symmetry": "A″", "area_percent_of_strongest": 5, "kinetic_energy_and_motion": "Cl 83%"}, {"frequency_cm-1": 203, "symmetry": "A′", "area_percent_of_strongest": 20, "kinetic_energy_and_motion": "Cl 84%"}, {"frequency_cm-1": 227, "symmetry": "A″", "area_percent_of_strongest": "<1", "kinetic_energy_and_motion": "Ca 54%, Cl 39%"}, {"frequency_cm-1": 227, "symmetry": "A′", "area_percent_of_strongest": "<1", "kinetic_energy_and_motion": "Ca 59%, Cl 40%"}, {"frequency_cm-1": 232, "symmetry": "A″", "area_percent_of_strongest": "<1", "kinetic_energy_and_motion": "Ca 51%"}, {"frequency_cm-1": 233, "symmetry": "A′", "area_percent_of_strongest": "<1", "kinetic_energy_and_motion": "Ca 66%"}, {"frequency_cm-1": 270, "symmetry": "A″", "area_percent_of_strongest": "<1", "kinetic_energy_and_motion": "Ca 59%, Cl 19%"}, {"frequency_cm-1": 271, "symmetry": "A′", "area_percent_of_strongest": 1, "kinetic_energy_and_motion": "Ca 42%, Cl 19%"}, {"frequency_cm-1": 275, "symmetry": "A′", "area_percent_of_strongest": "<1", "kinetic_energy_and_motion": "Ca 37%, C 28%"}, {"frequency_cm-1": 301, "symmetry": "A″", "area_percent_of_strongest": "<1", "kinetic_energy_and_motion": "Ca 37%, C 23%"}, {"frequency_cm-1": 392, "symmetry": "A′", "area_percent_of_strongest": 2, "kinetic_energy_and_motion": "C 63%, H 28%; bends C₆H₆ON₂ groups"}, {"frequency_cm-1": 393, "symmetry": "A″", "area_percent_of_strongest": "<1", "kinetic_energy_and_motion": "C 63%, H 28%; bends C₆H₆ON₂ groups"}, {"frequency_cm-1": 408, "symmetry": "A″", "area_percent_of_strongest": 2, "kinetic_energy_and_motion": "N 35%, C 34%, O 17%; bends C₆H₆ON₂ groups"}, {"frequency_cm-1": 408, "symmetry": "A′", "area_percent_of_strongest": 4, "kinetic_energy_and_motion": "N 37%, C 33%, O 17%; bends C₆H₆ON₂ groups"}, {"frequency_cm-1": 427, "symmetry": "A′", "area_percent_of_strongest": 2, "kinetic_energy_and_motion": "C 48%, N 26%, H 15%; bends C₆H₆ON₂ groups"}, {"frequency_cm-1": 428, "symmetry": "A″", "area_percent_of_strongest": 1, "kinetic_energy_and_motion": "C 49%, N 25%, H 15%; bends C₆H₆ON₂ groups"}, {"frequency_cm-1": 540, "symmetry": "A″", "area_percent_of_strongest": "<1", "kinetic_energy_and_motion": "C 39%, O 31%, H 15%; bends C₆H₆ON₂ groups"}, {"frequency_cm-1": 540, "symmetry": "A′", "area_percent_of_strongest": "<1", "kinetic_energy_and_motion": "C 40%, O 31%; bends C₆H₆ON₂ groups"}, {"frequency_cm-1": 586, "symmetry": "A′", "area_percent_of_strongest": 3, "kinetic_energy_and_motion": "H 84%; bends C₆H₆ON₂ groups"}, {"frequency_cm-1": 595, "symmetry": "A″", "area_percent_of_strongest": 1, "kinetic_energy_and_motion": "H 82%; bends C₆H₆ON₂ groups"}, {"frequency_cm-1": 637, "symmetry": "A′", "area_percent_of_strongest": "<1", "kinetic_energy_and_motion": "C 45%, N 24%, O 16%; bends C₆H₆ON₂ groups"}, {"frequency_cm-1": 638, "symmetry": "A″", "area_percent_of_strongest": "<1", "kinetic_energy_and_motion": "C 45%, N 24%, O 17%; bends C₆H₆ON₂ groups"}, {"frequency_cm-1": 655, "symmetry": "A′", "area_percent_of_strongest": 3, "kinetic_energy_and_motion": "C 65%, N 21%; bends C₆H₆ON₂ groups"}, {"frequency_cm-1": 655, "symmetry": "A″", "area_percent_of_strongest": 4, "kinetic_energy_and_motion": "C 64%, N 21%; bends C₆H₆ON₂ groups"}, {"frequency_cm-1": 701, "symmetry": "A″", "area_percent_of_strongest": "<1", "kinetic_energy_and_motion": "H 56%, C 36%; bends C₆H₆ON₂ groups"}, {"frequency_cm-1": 703, "symmetry": "A′", "area_percent_of_strongest": "<1", "kinetic_energy_and_motion": "H 51%, C 38%; bends C₆H₆ON₂ groups"}, {"frequency_cm-1": 722, "symmetry": "A″", "area_percent_of_strongest": "<1", "kinetic_energy_and_motion": "H 53%, C 36%; bends C₆H₆ON₂ groups"}, {"frequency_cm-1": 723, "symmetry": "A′", "area_percent_of_strongest": "<1", "kinetic_energy_and_motion": "H 58%, C 33%; bends C₆H₆ON₂ groups"}, {"frequency_cm-1": 768, "symmetry": "A′", "area_percent_of_strongest": "<1", "kinetic_energy_and_motion": "H 53%, C 37%; bends C₆H₆ON₂ groups"}, {"frequency_cm-1": 771, "symmetry": "A″", "area_percent_of_strongest": "<1", "kinetic_energy_and_motion": "H 52%, C 37%; bends C₆H₆ON₂ groups"}, {"frequency_cm-1": 806, "symmetry": "A′", "area_percent_of_strongest": 14, "kinetic_energy_and_motion": "C 56%, N 25%"}, {"frequency_cm-1": 807, "symmetry": "A″", "area_percent_of_strongest": 1, "kinetic_energy_and_motion": "C 56%, N 25%"}, {"frequency_cm-1": 842, "symmetry": "A′", "area_percent_of_strongest": 1, "kinetic_energy_and_motion": "H 48%, C 47%; bends C₆H₆ON₂ groups"}, {"frequency_cm-1": 843, "symmetry": "A″", "area_percent_of_strongest": "<1", "kinetic_energy_and_motion": "H 49%, C 47%; bends C₆H₆ON₂ groups"}, {"frequency_cm-1": 961, "symmetry": "A′", "area_percent_of_strongest": "<1", "kinetic_energy_and_motion": "H 70%, C 29%; bends C₆H₆ON₂ groups"}, {"frequency_cm-1": 961, "symmetry": "A″", "area_percent_of_strongest": "<1", "kinetic_energy_and_motion": "H 70%, C 29%; bends C₆H₆ON₂ groups"}, {"frequency_cm-1": 984, "symmetry": "A″", "area_percent_of_strongest": "<1", "kinetic_energy_and_motion": "H 68%, C 32%; bends C₆H₆ON₂ groups"}, {"frequency_cm-1": 985, "symmetry": "A′", "area_percent_of_strongest": 1, "kinetic_energy_and_motion": "H 68%, C 32%; bends C₆H₆ON₂ groups"}, {"frequency_cm-1": 1017, "symmetry": "A′", "area_percent_of_strongest": "<1", "kinetic_energy_and_motion": "H 70%, C 30%; bends C₆H₆ON₂ groups"}, {"frequency_cm-1": 1017, "symmetry": "A″", "area_percent_of_strongest": "<1", "kinetic_energy_and_motion": "H 70%, C 30%; bends C₆H₆ON₂ groups"}, {"frequency_cm-1": 1048, "symmetry": "A′", "area_percent_of_strongest": 23, "kinetic_energy_and_motion": "C 76%; bends C₆H₆ON₂ groups"}, {"frequency_cm-1": 1049, "symmetry": "A″", "area_percent_of_strongest": 2, "kinetic_energy_and_motion": "C 78%; bends C₆H₆ON₂ groups"}, {"frequency_cm-1": 1067, "symmetry": "A″", "area_percent_of_strongest": 5, "kinetic_energy_and_motion": "C 50%, H 30%, N 20%"}, {"frequency_cm-1": 1068, "symmetry": "A′", "area_percent_of_strongest": 21, "kinetic_energy_and_motion": "C 53%, H 28%, N 19%"}, {"frequency_cm-1": 1108, "symmetry": "A″", "area_percent_of_strongest": 2, "kinetic_energy_and_motion": "H 55%, N 22%, O 17%; bends C₆H₆ON₂ groups"}, {"frequency_cm-1": 1109, "symmetry": "A′", "area_percent_of_strongest": 12, "kinetic_energy_and_motion": "H 57%, N 22%, O 17%; bends C₆H₆ON₂ groups"}, {"frequency_cm-1": 1160, "symmetry": "A′", "area_percent_of_strongest": 4, "kinetic_energy_and_motion": "H 60%, C 33%; bends C₆H₆ON₂ groups"}, {"frequency_cm-1": 1163, "symmetry": "A″", "area_percent_of_strongest": "<1", "kinetic_energy_and_motion": "H 61%, C 31%; bends C₆H₆ON₂ groups"}, {"frequency_cm-1": 1177, "symmetry": "A″", "area_percent_of_strongest": 2, "kinetic_energy_and_motion": "C 55%, H 32%"}, {"frequency_cm-1": 1177, "symmetry": "A′", "area_percent_of_strongest": 5, "kinetic_energy_and_motion": "C 54%, H 32%"}, {"frequency_cm-1": 1229, "symmetry": "A″", "area_percent_of_strongest": 4, "kinetic_energy_and_motion": "H 75%, C 24%; bends C₆H₆ON₂ groups"}, {"frequency_cm-1": 1230, "symmetry": "A′", "area_percent_of_strongest": "<1", "kinetic_energy_and_motion": "H 75%, C 24%; bends C₆H₆ON₂ groups"}, {"frequency_cm-1": 1320, "symmetry": "A″", "area_percent_of_strongest": "<1", "kinetic_energy_and_motion": "C 63%, N 30%; stretches C–N antisymmetrically"}, {"frequency_cm-1": 1320, "symmetry": "A′", "area_percent_of_strongest": "<1", "kinetic_energy_and_motion": "C 62%, N 30%; stretches C–N antisymmetrically"}, {"frequency_cm-1": 1364, "symmetry": "A″", "area_percent_of_strongest": "<1", "kinetic_energy_and_motion": "H 75%, C 24%; bends C₆H₆ON₂ groups"}, {"frequency_cm-1": 1364, "symmetry": "A′", "area_percent_of_strongest": "<1", "kinetic_energy_and_motion": "H 75%, C 24%; bends C₆H₆ON₂ groups"}, {"frequency_cm-1": 1421, "symmetry": "A′", "area_percent_of_strongest": 26, "kinetic_energy_and_motion": "C 54%, H 30%, N 15%"}, {"frequency_cm-1": 1430, "symmetry": "A″", "area_percent_of_strongest": "<1", "kinetic_energy_and_motion": "C 52%, H 33%"}, {"frequency_cm-1": 1464, "symmetry": "A′", "area_percent_of_strongest": 20, "kinetic_energy_and_motion": "C 57%, H 27%"}, {"frequency_cm-1": 1467, "symmetry": "A″", "area_percent_of_strongest": 2, "kinetic_energy_and_motion": "C 59%, H 26%"}, {"frequency_cm-1": 1506, "symmetry": "A″", "area_percent_of_strongest": "<1", "kinetic_energy_and_motion": "C 54%, H 41%"}, {"frequency_cm-1": 1506, "symmetry": "A′", "area_percent_of_strongest": 1, "kinetic_energy_and_motion": "C 54%, H 40%"}, {"frequency_cm-1": 1594, "symmetry": "A′", "area_percent_of_strongest": 12, "kinetic_energy_and_motion": "C 51%, H 33%"}, {"frequency_cm-1": 1596, "symmetry": "A″", "area_percent_of_strongest": 5, "kinetic_energy_and_motion": "C 56%, H 28%"}, {"frequency_cm-1": 1617, "symmetry": "A′", "area_percent_of_strongest": 22, "kinetic_energy_and_motion": "C 61%, H 30%"}, {"frequency_cm-1": 1622, "symmetry": "A″", "area_percent_of_strongest": 3, "kinetic_energy_and_motion": "C 53%, H 36%"}, {"frequency_cm-1": 1627, "symmetry": "A″", "area_percent_of_strongest": 6, "kinetic_energy_and_motion": "C 75%, H 17%"}, {"frequency_cm-1": 1628, "symmetry": "A′", "area_percent_of_strongest": 9, "kinetic_energy_and_motion": "C 71%, H 21%"}, {"frequency_cm-1": 1685, "symmetry": "A″", "area_percent_of_strongest": 2, "kinetic_energy_and_motion": "C 50%, H 26%"}, {"frequency_cm-1": 1687, "symmetry": "A′", "area_percent_of_strongest": 6, "kinetic_energy_and_motion": "C 50%, H 25%"}, {"frequency_cm-1": 3156, "symmetry": "A′", "area_percent_of_strongest": 17, "kinetic_energy_and_motion": "H 92%; stretches C–H"}, {"frequency_cm-1": 3156, "symmetry": "A″", "area_percent_of_strongest": "<1", "kinetic_energy_and_motion": "H 92%; stretches C–H"}, {"frequency_cm-1": 3178, "symmetry": "A″", "area_percent_of_strongest": 3, "kinetic_energy_and_motion": "H 92%; stretches C–H"}, {"frequency_cm-1": 3178, "symmetry": "A′", "area_percent_of_strongest": 10, "kinetic_energy_and_motion": "H 92%; stretches C–H"}, {"frequency_cm-1": 3179, "symmetry": "A′", "area_percent_of_strongest": 2, "kinetic_energy_and_motion": "H 92%; stretches C–H"}, {"frequency_cm-1": 3179, "symmetry": "A″", "area_percent_of_strongest": 6, "kinetic_energy_and_motion": "H 92%; stretches C–H"}, {"frequency_cm-1": 3199, "symmetry": "A′", "area_percent_of_strongest": 26, "kinetic_energy_and_motion": "H 91%; stretches C–H"}, {"frequency_cm-1": 3199, "symmetry": "A″", "area_percent_of_strongest": 2, "kinetic_energy_and_motion": "H 91%; stretches C–H"}, {"frequency_cm-1": 3384, "symmetry": "A′", "area_percent_of_strongest": 29, "kinetic_energy_and_motion": "H 96%; stretches N–H symmetrically"}, {"frequency_cm-1": 3389, "symmetry": "A″", "area_percent_of_strongest": 4, "kinetic_energy_and_motion": "H 96%; stretches N–H symmetrically"}, {"frequency_cm-1": 3508, "symmetry": "A′", "area_percent_of_strongest": 9, "kinetic_energy_and_motion": "H 90%; stretches N–H antisymmetrically"}, {"frequency_cm-1": 3509, "symmetry": "A″", "area_percent_of_strongest": 11, "kinetic_energy_and_motion": "H 90%; stretches N–H antisymmetrically"}], "optical_modes_by_where_symmetry_allows_them": {"Raman and infrared": "52A′ + 53A″"}, "mean_electronic_permittivity": 2.65}, "structure": {"cell": {"a": 3.883, "b": 8.152, "c": 14.905, "beta": 98.07}, "sites": [["Ca", "2a", 0.004, 0.073, -0.0036], ["C", "2a", -0.0424, 0.4516, 0.3148], ["C", "2a", 0.0192, 0.2203, 0.7849], ["C", "2a", 0.0512, 0.4973, 0.7328], ["C", "2a", 0.0762, 0.3296, 0.7166], ["C", "2a", 0.152, 0.2593, 0.6295], ["C", "2a", 0.9078, 0.4307, 0.8789], ["O", "2a", 0.0848, 0.1125, 0.6121], ["N", "2a", 0.2874, 0.3566, 0.5717], ["N", "2a", 0.9439, 0.2692, 0.8654], ["H", "2a", 0.0411, 0.0894, 0.7742], ["H", "2a", 0.0942, 0.4123, 0.1823], ["H", "2a", 0.3587, 0.4747, 0.5855], ["H", "2a", 0.3495, 0.304, 0.5141], ["H", "2a", 0.8371, 0.4655, 0.9442], ["H", "2a", 0.9245, 0.3229, 0.3291], ["Cl", "2a", 0.4656, 0.1037, 0.4114], ["Cl", "2a", 0.5446, 0.2603, 0.0727]], "relaxed_in": "r²SCAN+rVV10", "starting_structure": "a measured one from the Crystallography Open Database"}, "ground_state": {"method": "r²SCAN+rVV10", "program": "dft", "energy_above_hull_meV_per_atom": 167, "magnetic_order": "none"}, "notes_on_the_results": {"notes": ["Its lines under 50 cm⁻¹ aren't counted among the strongest, in the shares or in the efficiencies. They lie close to the laser's own line, and their areas go nearly as the inverse square of an unsure frequency. As calculated, and in percent of the strongest line above 50 cm⁻¹, those areas are 3 at 28 and 1 at 40 cm⁻¹.", "The line at 100 cm⁻¹ is 73% as strong as the strongest, so the calculation's error could make them change places.", "For the three strongest lines above 50 cm⁻¹, the sites with at least 15% of the kinetic energy are: C1 (26%) in the A″ line at 73 cm⁻¹; N1 (26%) and N2 (23%) in the A′ line at 100 cm⁻¹; N1 (25%) in the A″ line at 96 cm⁻¹. An element's sites are numbered in the structure's order.", "Polar modes are given at their transverse frequencies, with only the Raman area that is scattered within about 15 cm⁻¹ of those. Their longitudinal and oblique waves scatter at other frequencies, up to 3519 cm⁻¹, and are left out of the lines, the total and the shares."]}, "run_times": {"this_property": ["r²SCAN+rVV10 finite-difference Γ-point phonons with their ground state (36 atoms, 20 k-points): 5.7 min on 16 vCPUs (AMD EPYC).", "r²SCAN DFPT permittivity and Born charges with their ground state (36 atoms, 20 k-points, further k-points of its own for the field's response): 24 s on 16 vCPUs (Intel Xeon).", "r²SCAN DFPT Raman tensors and χ⁽²⁾ with their ground state (36 atoms, 16 k-points, 36-point k-mesh for the density and further k-points of its own for the field's response): 2.4 min on 16 vCPUs (Intel Xeon).", "Together these used 2.3 vCPU-hours."]}}